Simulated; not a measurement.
{"formula": "Eu3In2P4", "space_group": "Pnnm", "property": "relaxed structure and ground state", "method": {"name": "rev-vdW-DF2", "program": "VASP 6.6.1", "in_general": "The crystal is relaxed with density functional theory in VASP, a plane-wave PAW code, using rev-vdW-DF2, a nonlocal van der Waals functional, with spin. DFT starts from a learned potential's guess (PET-MAD or PET-OMat) where that lies near the starting structure, and from the starting structure too where the guess goes far. A few collinear magnetic orders are tried wherever a moment survives, and the relaxation keeps the starting symmetry unless such an order lowers it. All this is at 0 K, for perfectly ordered crystals, without zero-point energy, spin–orbit coupling or a Hubbard U. VASP gives the energies, forces and stresses, and our own optimiser moves the atoms and the cell, with the stress corrected for the finite cutoff."}, "caution": "Some of these results are doubtful; see the notes after them.", "values": {"volume_Å3_per_atom": 24.47, "density_g_per_cm3": 6.1, "formation_energy_eV_per_atom": -0.913, "band_gap_eV": 0.0, "magnetic_order": "ferromagnetic", "net_spin_moment_μB_per_formula_unit": 20.89, "largest_atomic_spin_moment_μB": 6.72}, "structure": {"cell": {"a": 6.458, "b": 15.894, "c": 4.292}, "sites": [["Eu", "2a", 0, 0, 0], ["Eu", "4g", 0.2943, 0.197, 0], ["In", "4g", 0.1467, 0.4103, 0], ["P", "4g", 0.2202, 0.8277, 0], ["P", "4g", 0.2517, 0.5708, 0]], "relaxed_in": "rev-vdW-DF2", "starting_structure": "a measured one from the Crystallography Open Database", "before_relaxation": {"space_group": "Pnnm", "cell": {"a": 6.699, "b": 16.097, "c": 4.271}, "sites": [["Eu", "2a", 0, 0, 0], ["Eu", "4g", 0.2901, 0.1985, 0], ["In", "4g", 0.1376, 0.4138, 0], ["P", "4g", 0.2395, 0.8324, 0], ["P", "4g", 0.2425, 0.5687, 0]]}}, "measured": ["Measured at 90 K: a = 6.699 Å, b = 16.097 Å and c = 4.271 Å (Jiang et al., Inorganic Chemistry, 2005; COD 4309280). The relaxed volume is 4.3% smaller. In the measured cell, the relaxed fractional coordinates put every atom within 0.15 Å of its measured place."], "notes_on_the_results": {"notes": ["Relaxed Eu₃In₂P₄: space group Pnnm, 18 atoms in the primitive cell, 24.47 Å³ per atom, 6.10 g/cm³", "Neighbours: Eu1 has 6 P (4 at 2.91 and 2 at 3.09 Å), 4 In at 3.44 Å and 2 Eu at 3.66 Å [EuP₆ octahedron, angles 85 to 95°]. Eu2 has 6 P at 2.95 to 3.35 Å, 3 In (1 at 3.52 and 2 at 3.56 Å) and 1 Eu at 3.66 Å [EuP₆ octahedron, uneven bonds, angles 80 to 97°]. In has 4 P (1 at 2.59, 1 at 2.64 and 2 at 2.66 Å), 1 In at 3.42 Å and 5 Eu (2 at 3.44, 1 at 3.52 and 2 at 3.56 Å) [InP₄ tetrahedron, angles 98 to 113°]. P1 has 2 In at 2.66 Å (108° apart) and 5 Eu at 2.99 to 3.35 Å. P2 has 2 In at 2.59 and 2.64 Å (82° apart) and 4 Eu (2 at 2.91 and 2 at 2.95 Å).", "Formation energy: −0.913 eV per atom, from bcc Eu (space group Im-3m, antiferromagnetic in rev-vdW-DF2), tetragonal In (space group I4/mmm) and black P (space group Cmce; measured enthalpies usually start from red P or else from white P, which lies higher).", "Magnetism: ferromagnetic, with a net moment of 20.89 μB per formula unit (μ₀M = 1.105 T). The moments within atomic spheres, whose radii are about 0.4 of each atom's shortest bond and so grow with it, are Eu1 6.65, Eu2 6.72, P2 −0.04 μB.", "This is the lowest state found from 11 collinear starts. On the structure relaxed from parallel spins, rougher runs with fewer k-points give the states these energies in meV per Eu, by the share of pairs that are opposed: parallel, 0; none of Eu1–Eu2 at 3.66 Å and all of Eu2–Eu2 at 4.23 Å, +12.4; half of Eu1–Eu2 at 3.66 Å and all of Eu2–Eu2 at 4.23 Å, +16.2; all of Eu1–Eu2 at 3.66 Å and none of Eu2–Eu2 at 4.23 Å, +18.6. With each relaxed and with the full k-points, the best other state lies 10.9 meV per Eu higher. The list leaves out further states, from +17.8 up.", "Band gap (rev-vdW-DF2): none, as the valence and conduction bands overlap, by at least 0.38 eV. The density of states at the Fermi level, averaged over about 0.1 eV, is 0.26 per eV per atom. Its spin polarisation is 63%, in favour of the majority spin. It isn't a half-metal: the minority spin has a gap of 0.78 eV, but the Fermi level lies 0.26 eV above it. But rev-vdW-DF2 puts europium's filled 4f states too high, which often closes a gap, and makes what is said of the two spins unreliable. The electrons here nearly fill whole bands, so the real crystal may well be a semiconductor."], "on_the_method": {"caveats": ["The density of states at the Fermi level, averaged over about 0.1 eV, is 0.26 per eV per atom. Its spin polarisation is 63%, in favour of the majority spin. It isn't a half-metal: the minority spin has a gap of 0.78 eV, but the Fermi level lies 0.26 eV above it. But rev-vdW-DF2 puts europium's filled 4f states too high, which often closes a gap, and makes what is said of the two spins unreliable."]}}, "run_times": {"this_calculation": ["VASP, rev-vdW-DF2 single point, 14 runs (spin-polarised): from 2.8 min (18 atoms, 12 k-points, light settings) to 5.2 h (72 atoms, 16 k-points, light settings) on 32 vCPUs, summing to 9.1 h.", "The learned potential PET-OMat, finite-difference Hessian to precondition DFT's relaxation, 2 runs (18 atoms): 7 to 12 s each on 4 vCPUs (Intel Xeon).", "VASP, rev-vdW-DF2 relaxation, 2 runs (18 atoms, spin-polarised, 5 steps): 40 min (112 k-points) and 44 min (48 k-points) on 32 vCPUs (Intel Xeon).", "VASP, rev-vdW-DF2 single point with band energies (18 atoms, 112 k-points, bands at 90 k-points, spin-polarised): 47 min on 32 vCPUs (Intel Xeon).", "Together these used 360 vCPU-hours."]}}